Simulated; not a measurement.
{"formula": "Cs2RbCaF5", "space_group": "Immm", "property": "spin–orbit splittings at the band edges", "method": {"name": "r²SCAN with spin–orbit coupling", "program": "dft", "known_error": "In our tests on 11 semiconductors with no atom heavier than tellurium, r²SCAN's split-off energies were typically 5% under the measured ones (in Carrier and Wei, arXiv:cond-mat/0403409), while its gaps are usually too narrow, and its spin splittings have had only one test against measurement (Sakano et al., arXiv:1205.3005)."}, "notes": ["The bands, and so the gap, were made self-consistent with spin–orbit coupling, with no atom moved.", "The crystal has an inversion, which with time reversal keeps every level twofold, so no band's spins are split.", "The remaining notes are on the crystal's structure and ground state.", "The gap of a halide in r²SCAN is typically 25 to 35% too narrow, by our tests."], "values": {"r²SCAN_gap_without_the_coupling_eV": 6.27, "r²SCAN_gap_with_the_coupling_eV": 6.26, "valence_top_at": "Γ", "conduction_bottom_at": "Γ", "valence_spin_splitting_meV": 0, "valence_spin_splitting_coefficient_α_eV_Å": 0, "conduction_spin_splitting_meV": 0, "conduction_spin_splitting_coefficient_α_eV_Å": 0}, "structure": {"cell": {"a": 4.399, "b": 6.54, "c": 13.988}, "sites": [["Cs", "4i", 0, 0, 0.2844], ["Rb", "2b", 0, 0.5, 0.5], ["Ca", "2d", 0.5, 0, 0.5], ["F", "2c", 0.5, 0.5, 0], ["F", "8l", 0, 0.2588, 0.1153]], "relaxed_in": "r²SCAN", "starting_structure": "a calculated one from the Alexandria database"}, "ground_state": {"method": "r²SCAN", "program": "dft", "energy_above_hull_meV_per_atom": 49, "magnetic_order": "none"}, "notes_on_the_results": {"notes": ["Without the coupling, neither edge is a threefold level that lies clear of the other bands, so no split-off energy is given."]}, "run_times": {"this_property": ["r²SCAN+SOC single point with band energies (9 atoms, 48 k-points, with a search for the band edges over many further k-points): 16 s on 16 vCPUs (Intel Xeon)."]}}